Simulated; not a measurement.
{"formula": "Sr2Ru2GeN", "space_group": "Immm", "property": "relaxed structure and formation energy", "method": {"name": "r²SCAN", "program": "dft", "known_error": "On alloys and other crystals with few anions or none in our tests, it missed measured formation enthalpies by 0.05 eV per atom and volumes by 1.5% on average. Its competing phases and elements may have used any of our builds. Put on one zero, their energies agreed within 0.13 meV per atom in nine of ten, but about one magnetic run in fifty ended in another state."}, "notes": ["A learned potential took the relaxation's first steps, and DFT finished it. No distortion of lower symmetry was looked for, except any that an order of spins or orbitals brings, so the crystal may be unstable against one.", "The hull is built from a list of measured and predicted phases of these elements, in the same method. Most of those were relaxed by a learned potential and then loosely by DFT, which in a few left the potential's cell as it was.", "In our tests the cohesive energies of 22 transition metals missed by 0.4 eV per atom on average, and a compound carries its elements' errors in proportion.", "The states at the Fermi level are averaged over about 0.1 eV.", "The formation energy is relative to fcc Sr (ferromagnetic in r²SCAN, unlike the real metal; the moments lower that metal by about 8 meV per Sr atom), hcp Ru, diamond Ge and N₂ molecules.", "Our list of phases has no other structure of this formula, so none was compared."], "structure": {"cell": {"a": 3.991, "b": 6.6, "c": 9.573}, "sites": [["Sr", "4i", 0, 0, 0.3076], ["Ru", "4g", 0, 0.2163, 0], ["Ge", "2b", 0, 0.5, 0.5], ["N", "2d", 0.5, 0, 0.5]], "relaxed_in": "r²SCAN", "before_relaxation": {"source": "a calculated one, made by putting other elements into a structure from the Materials Project or the Crystallography Open Database and relaxing it with the learned potential PET-OMat", "space_group": "Immm", "cell": {"a": 3.991, "b": 6.643, "c": 9.694}, "sites": [["Sr", "4i", 0, 0, 0.3081], ["Ru", "4g", 0, 0.2165, 0], ["Ge", "2b", 0, 0.5, 0.5], ["N", "2d", 0.5, 0, 0.5]]}}, "values": {"formation_energy_eV_per_atom": -0.504, "energy_above_hull_meV_per_atom": 39, "cohesive_energy_eV_per_atom": 4.65, "band_gap_eV": 0.0, "states_at_fermi_level_per_eV_per_atom": 0.46, "unenhanced_sommerfeld_coefficient_mJ_per_K2_per_mol_of_atoms": 1.08, "density_g_per_cm3": 6.11, "volume_Å3_per_atom": 21.01, "magnetic_order": "none", "dimensions_of_bonding": 3, "is_polar": false, "nearest_neighbours_Å": {"Ru–N": 1.87, "Ru–Ge": 2.45, "Sr–N": 2.72}, "neighbours": {"Sr": "2 N at 2.72 Å (95° apart), 6 Ru (2 at 3.27 and 4 at 3.30 Å) and 2 Ge at 3.56 Å [2 more Ge at 3.78 Å]", "Ru": "1 N at 1.87 Å, 2 Ge at 2.45 Å, 1 Ru at 2.85 Å and 6 Sr (2 at 3.27 and 4 at 3.30 Å)", "Ge": "4 Ru at 2.45 Å and 4 Sr at 3.56 Å [4 more Sr at 3.78 Å]", "N": "2 Ru at 1.87 Å (180° apart) and 4 Sr at 2.72 Å [NRu₂Sr₄ octahedron, uneven bonds, angles 85 to 95°]"}, "shortest_distances_of_other_pairs_Å": {"Sr–Sr": 3.68, "Ge–Ge": 3.99}, "lowest_mixture_of_other_formulas": [{"formula": "SrRuGe", "space_group": "P4/nmm", "share_of_atoms": 0.5, "formation_energy_eV_per_atom": -0.529, "structure_is_from": "OQMD"}, {"formula": "Sr3RuN3", "space_group": "P6_3/m", "share_of_atoms": 0.389, "formation_energy_eV_per_atom": -0.717, "structure_is_from": "the Materials Project"}, {"formula": "Ru", "share_of_atoms": 0.111}], "energy_above_that_mixture_meV_per_atom": 39}, "notes_on_the_results": {"notes": ["No lower state came from starting with parallel or opposed spins."]}, "run_times": {"relaxation_and_ground_state": ["r²SCAN single point, 9 runs: from 7 s (6 atoms, 72 k-points, spin-polarised) to 18 s (12 atoms, 144 k-points, spin-polarised, light settings) on 4 vCPUs (AMD EPYC), summing to 1.8 min.", "r²SCAN single point, 3 runs (12 atoms, 144 k-points, spin-polarised, light settings): 8 to 10 s each on 16 vCPUs (AMD EPYC), summing to 27 s.", "r²SCAN relaxation (6 atoms, 288 k-points, 5 steps): 19 s on 4 vCPUs (AMD EPYC).", "r²SCAN relaxation (6 atoms, 720 k-points, 3 steps): 8 s on 16 vCPUs (AMD EPYC).", "r²SCAN single point with band energies (6 atoms, 320 k-points, bands at 300 k-points): 9 s on 16 vCPUs (AMD EPYC).", "Together these used 20 vCPU-minutes."]}}